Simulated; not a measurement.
{"formula": "CuMoC2O4NH5", "space_group": "P-1", "property": "refractive index and optical absorption", "method": {"name": "r²SCAN by independent particles, moved to HSE06's gap, without excitons, local fields, phonons or spin–orbit coupling", "program": "dft", "known_error": "We have no test on magnets, and in our tests on 54 other crystals with direct gaps over 1.2 eV, it missed the refractive index measured below the gap by 3% on average."}, "notes": ["The onsets share the error of HSE06's gap. In our tests on nine magnetic oxides of copper, HSE06's gap was always wider than the measured one, by 1.4 eV on average.", "The remaining notes are on the crystal's structure and ground state.", "r²SCAN binds monovalent Cu in oxides too weakly against divalent Cu and the metal, by about 0.1 eV for each Cu atom in our test against measurement. So it makes Cu₂O unstable against CuO and Cu, though the real one is stable.", "r²SCAN can choose the wrong magnetic order, or give one to a crystal that really has none."], "caution": "Some of these results are doubtful; see the notes after them.", "values": {"refractive_index_at_long_wavelengths": 1.82, "electronic_permittivity": 3.31, "refractive_index_at_589_nm": 1.87, "refractive_index_at_589_nm_by_polarisation": {"nearly perpendicular to the bc plane": 1.78, "at 13° from b": 1.87, "at 5° from c": 1.94}, "birefringence_at_long_wavelengths": 0.126, "birefringence_at_589_nm": 0.161, "abbe_number": 22, "onset_of_direct_absorption_at_1_per_μm_eV": 3.64, "onset_above_band_gap_eV": 0.0, "onset_of_direct_absorption_at_10_per_μm_eV": 3.65, "direct_absorption_at_589_nm_per_μm": 0, "efficiency_of_an_ideal_solar_cell_0.5_μm_thick_by_direct_absorption_percent": 0.8}, "structure": {"cell": {"a": 5.589, "b": 6.809, "c": 9.21, "alpha": 100.68, "beta": 101.72, "gamma": 111.66}, "sites": [["N", "2i", 0.0539, 0.0123, 0.1629], ["H", "2i", 0.1103, 0.8849, 0.1636], ["H", "2i", 0.1968, 0.3165, 0.1155], ["H", "2i", 0.2772, 0.9334, 0.9318], ["H", "2i", 0.3603, 0.1943, 0.8979], ["H", "2i", 0.4477, 0.2281, 0.1833], ["Cu", "2i", 0.0642, 0.118, 0.3813], ["Mo", "2i", 0.1999, 0.6632, 0.3896], ["C", "2i", 0.2237, 0.0732, 0.9402], ["C", "2i", 0.2444, 0.1739, 0.1071], ["O", "2i", -0.0041, 0.6267, 0.6444], ["O", "2i", 0.0032, 0.8269, 0.4168], ["O", "2i", 0.2786, 0.6978, 0.2215], ["O", "2i", 0.5002, 0.761, 0.5374]], "relaxed_in": "r²SCAN", "starting_structure": "a measured one from the Crystallography Open Database"}, "ground_state": {"method": "r²SCAN", "program": "dft", "energy_above_hull_meV_per_atom": 150, "magnetic_order": "antiferromagnetic"}, "notes_on_the_results": {"notes": ["Every transition is moved up by 2.03 eV, which makes the least direct gap 3.64 eV, as in HSE06. That is also its band gap.", "The transition across r²SCAN's least direct gap is weak: its Kane energy 2|p|²/m is 0.14 eV, as a mean over polarisations. That is summed over the 2 transitions within about 0.03 eV of the lowest. No transition at that point up to 3.0 eV higher has a mean Kane energy of 1 eV. But absorption is strong just above that gap, so the transition across the least direct gap doesn't describe the edge.", "The polarisations' onsets lie close together: their spread, from where one reaches 1 per μm to where all do, is 0.06 eV.", "Up to 11 eV, the mean ε₂, smoothed, has 5 peaks, of which the lowest in energy and the most prominent are 1.8 at 3.7 eV, 2.1 at 5.6 eV, 3.5 at 7.8 eV and 3.0 at 10.5 eV.", "The shift exceeds the gap that it corrects, so the strength of the absorption near the edge is uncertain. Where that absorption is strong, the index is uncertain too, even at long wavelengths. In a magnet one shift for all transitions is crude, and those within an ion's own shell, which colour many such crystals, are missing.", "The remaining notes are on the crystal's structure and ground state.", "Without a U, the gap in r²SCAN of a compound with moments on an open d shell can be several times too narrow."]}, "run_times": {"this_property": ["HSE06 single point with band energies (56 atoms, 12 k-points, bands at 6 k-points, spin-polarised): 78 s on 32 vCPUs (AMD EPYC).", "r²SCAN single point with independent-particle optics, 2 runs (56 atoms, 72 k-points, spin-polarised): 1.8 min (1 k-point for the optics, 94 empty bands) and 69 min (163 empty bands) on 16 vCPUs (AMD EPYC).", "Together these used 20 vCPU-hours."]}}